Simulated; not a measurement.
{"formula": "ZnCr3O(PO4)3", "space_group": "P2_1/m", "property": "electric field gradients and quadrupole couplings", "method": {"name": "r²SCAN+U (U = 1 eV on Cr)", "program": "dft", "known_error": "In our tests on 74 crystals, none a known magnet or with a U, 83 quadrupole couplings lay typically 10% from the measured ones, but small ones can be far off, and in four salts with nearly degenerate d orbitals Fe's Mössbauer splittings were mostly 1.6 to 3 times too large."}, "notes": ["The gradients are for atoms at rest. Vzz is the tensor's principal value of largest size. A coupling is the size of eQVzz/h, for the isotope's tabulated quadrupole moment Q (Stone, IAEA, INDC(NDS)-0833, 2021). A site's number counts its element's sites in the structure's order.", "The remaining notes are on the crystal's structure and ground state.", "In our tests on oxides, the gap in r²SCAN with a U missed measured ones by 0.5 eV on average, and was about as often too wide as too narrow.", "r²SCAN+U can choose the wrong magnetic order, or give one to a crystal that really has none."], "caution": "Some of these results are doubtful; see the notes after them.", "structure": {"cell": {"a": 7.28, "b": 6.216, "c": 10.377, "beta": 100.33}, "sites": [["Zn", "2e", 0.3761, 0.25, 0.8545], ["Cr", "2a", 0, 0, 0], ["Cr", "2e", 0.364, 0.25, 0.2023], ["Cr", "2e", 0.7665, 0.25, 0.4466], ["P", "2e", 0.2137, 0.25, 0.4832], ["P", "2e", 0.6937, 0.25, 0.1238], ["P", "2e", 0.7258, 0.25, 0.7686], ["O", "2e", 0.0108, 0.25, 0.4096], ["O", "2e", 0.1231, 0.25, 0.0954], ["O", "2e", 0.343, 0.25, 0.3815], ["O", "2e", 0.4941, 0.25, 0.0408], ["O", "2e", 0.6478, 0.25, 0.2615], ["O", "2e", 0.786, 0.25, 0.6384], ["O", "2e", 0.9027, 0.25, 0.8805], ["O", "4f", 0.2083, 0.5366, 0.8982], ["O", "4f", 0.2594, 0.0558, 0.5738], ["O", "4f", 0.3999, 0.5623, 0.2032]], "relaxed_in": "r²SCAN+U (U = 1 eV on Cr)", "starting_structure": "a calculated one from the Alexandria database"}, "values": {"sites": {"Zn": {"Vzz_1e21_V_per_m2": -1.42, "asymmetry": 0.34, "Vzz_axis": "at 34° to its shortest bond (to O)", "isotope": "67Zn", "quadrupole_coupling_size_MHz": 4.19, "highest_NQR_line_MHz": 1.23}, "Cr1": {"Vzz_1e21_V_per_m2": -6.48, "asymmetry": 0.6, "isotope": "53Cr", "quadrupole_coupling_size_MHz": 23.5, "highest_NQR_line_MHz": 12.4}, "Cr2": {"Vzz_1e21_V_per_m2": -1.58, "asymmetry": 0.61, "isotope": "53Cr", "quadrupole_coupling_size_MHz": 5.71, "highest_NQR_line_MHz": 3.03}, "Cr3": {"Vzz_1e21_V_per_m2": -8.77, "asymmetry": 0.77, "isotope": "53Cr", "quadrupole_coupling_size_MHz": 31.8, "highest_NQR_line_MHz": 17.4}, "P1": {"Vzz_1e21_V_per_m2": -1.0, "asymmetry": 0.13}, "P2": {"Vzz_1e21_V_per_m2": -1.29, "asymmetry": 0.51}, "P3": {"Vzz_1e21_V_per_m2": -2.87, "asymmetry": 0.4}, "O1": {"Vzz_1e21_V_per_m2": 10.7, "asymmetry": 0.47, "isotope": "17O", "quadrupole_coupling_size_MHz": 6.61, "highest_NQR_line_MHz": 1.91}, "O2": {"Vzz_1e21_V_per_m2": -8.11, "asymmetry": 0.1, "isotope": "17O", "quadrupole_coupling_size_MHz": 5.02, "highest_NQR_line_MHz": 1.5}, "O3": {"Vzz_1e21_V_per_m2": 9.99, "asymmetry": 0.52, "isotope": "17O", "quadrupole_coupling_size_MHz": 6.18, "highest_NQR_line_MHz": 1.77}, "O4": {"Vzz_1e21_V_per_m2": -9.08, "asymmetry": 0.97, "isotope": "17O", "quadrupole_coupling_size_MHz": 5.62, "highest_NQR_line_MHz": 1.49}, "O5": {"Vzz_1e21_V_per_m2": -9.12, "asymmetry": 0.92, "isotope": "17O", "quadrupole_coupling_size_MHz": 5.65, "highest_NQR_line_MHz": 1.51}, "O6": {"Vzz_1e21_V_per_m2": 10.6, "asymmetry": 0.01, "isotope": "17O", "quadrupole_coupling_size_MHz": 6.54, "highest_NQR_line_MHz": 1.96}, "O7": {"Vzz_1e21_V_per_m2": -9.09, "asymmetry": 0.99, "isotope": "17O", "quadrupole_coupling_size_MHz": 5.62, "highest_NQR_line_MHz": 1.49}, "O8": {"Vzz_1e21_V_per_m2": -9.37, "asymmetry": 0.92, "isotope": "17O", "quadrupole_coupling_size_MHz": 5.8, "highest_NQR_line_MHz": 1.55}, "O9": {"Vzz_1e21_V_per_m2": 8.86, "asymmetry": 0.41, "isotope": "17O", "quadrupole_coupling_size_MHz": 5.48, "highest_NQR_line_MHz": 1.6}, "O10": {"Vzz_1e21_V_per_m2": -8.7, "asymmetry": 0.93, "isotope": "17O", "quadrupole_coupling_size_MHz": 5.39, "highest_NQR_line_MHz": 1.44}}}, "ground_state": {"method": "r²SCAN+U", "program": "dft", "energy_above_hull_meV_per_atom": 73, "magnetic_order": "ferrimagnetic", "kind_of_order_is_decided_in_this_method": false}, "notes_on_the_results": {"notes": ["The gradients are those of the magnetic state, whose order, uneven filling of the orbitals or slight distortion can give a site a gradient or an asymmetry that the structure's symmetry forbids. Where it makes a site's atoms differ, the largest is given. Vzz runs from −1.58 to −1.42 at Cr2 and from −8.11 to −7.02 at O2. An NQR line leaves out the hyperfine field of that order, which would split it.", "Where the asymmetry is near 1, Vzz's sign and axis say little.", "The remaining notes are on the crystal's structure and ground state.", "The magnetic order is undecided, since the lowest states are too close to rank with confidence.", "The gap depends on the order: in r²SCAN+U and on the same k-points, another state, with opposed spins and no net moment, has a gap that is 0.32 eV wider."]}, "run_times": {"this_property": ["r²SCAN+U single point with electric field gradients (40 atoms, 80 k-points, spin-polarised): 62 s on 16 vCPUs (AMD EPYC)."]}}